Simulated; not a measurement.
{"formula": "PbHgO", "space_group": "P4/nmm", "property": "relaxed structure and formation energy", "method": {"name": "r²SCAN+rVV10", "program": "dft"}, "notes": ["A learned potential took the relaxation's first steps, and DFT finished it. No distortion of lower symmetry was looked for, except any that an order of spins or orbitals brings, so the crystal may be unstable against one.", "The values with spin–orbit coupling rest on a further run, with no atom moved. All the others leave it out. In our tests on four compounds of Pb, formation energies lay 0.12 eV per atom below measured enthalpies on average without the coupling, and 0.03 below with it.", "The hull is built from a list of measured and predicted phases of these elements, in the same method. Most of those were relaxed by a learned potential and then loosely by DFT, which in a few left the potential's cell as it was.", "Without spin–orbit coupling, which lowers free atoms of Tl, Pb, Bi and Po, the cohesive energy is too high.", "The formation energy is relative to fcc Pb, solid Hg and O₂ molecules.", "Our list of phases has no other structure of this formula, so none was compared."], "caution": "Some of these results are doubtful; see the notes after them.", "values": {"formation_energy_eV_per_atom": -0.818, "energy_above_hull_meV_per_atom": 30, "cohesive_energy_eV_per_atom": 3.05, "band_gap_eV": 0.0, "states_at_fermi_level_per_eV_per_atom": 0.05, "unenhanced_sommerfeld_coefficient_mJ_per_K2_per_mol_of_atoms": 0.11, "density_g_per_cm3": 10.32, "volume_Å3_per_atom": 22.73, "magnetic_order": "none", "formation_energy_with_spin_orbit_eV_per_atom": -0.719, "band_gap_with_spin_orbit_eV": 0.0, "states_at_fermi_level_with_spin_orbit_per_eV_per_atom": 0.06, "dimensions_of_bonding": 3, "is_polar": false, "nearest_neighbours_Å": {"Pb–O": 2.32, "Hg–Hg": 3.25}, "neighbours": {"Pb": "4 O at 2.32 Å and 4 Hg at 3.64 Å", "Hg": "4 Hg at 3.25 Å and 4 Pb at 3.64 Å", "O": "4 Pb at 2.32 Å [OPb₄ tetrahedron, angles 105 to 118°]"}, "shortest_distances_of_other_pairs_Å": {"Pb–Pb": 3.68}, "lowest_mixture_of_other_formulas": [{"formula": "PbO", "space_group": "P4/nmm", "share_of_atoms": 0.667, "formation_energy_eV_per_atom": -1.271, "structure_is_from": "the Materials Project"}, {"formula": "Hg", "share_of_atoms": 0.333}], "energy_above_that_mixture_meV_per_atom": 30}, "structure": {"origin_choice": 2, "cell": {"a": 3.976, "c": 8.625}, "sites": [["Pb", "2c", 0.25, 0.25, 0.1377], ["Hg", "2c", 0.25, 0.25, 0.5946], ["O", "2a", 0.75, 0.25, 0]], "relaxed_in": "r²SCAN+rVV10", "before_relaxation": {"source": "a calculated one from the Alexandria database", "space_group": "P4/nmm", "origin_choice": 2, "cell": {"a": 4.073, "c": 9.538}, "sites": [["Pb", "2c", 0.25, 0.25, 0.1244], ["Hg", "2c", 0.25, 0.25, 0.5979], ["O", "2a", 0.75, 0.25, 0]]}}, "notes_on_the_results": {"notes": ["The states at the Fermi level are averaged over about 0.1 eV. Its bands overlap so little that this average may be what gives it most of them, so they and the Sommerfeld coefficient are only rough.", "Through its 4 O, Pb shares edges with 4 Pb, and corners with 4 Pb (Pb–O–Pb 118°). That count leaves out Hg.", "The crystal's strongest bonds, judged by their lengths, formed layers before its relaxation, and now form a three-dimensional network. A bond that joins them, Pb–Hg, has shortened from 3.91 to 3.64 Å.", "No lower state came from starting with parallel spins.", "It has no gap, as the valence and conduction bands overlap, by at least 0.15 eV.", "With spin–orbit coupling it has no gap, as the valence and conduction bands overlap by at least 0.21 eV. Without it there is none, as they overlap by at least 0.15 eV. The two overlaps come from different k-points, so a change in them needn't all be the coupling's.", "Its bands, in r²SCAN+rVV10, touch or overlap only slightly, and that functional can close a real gap."], "on_the_method": {"known_error": "On compounds with a large volume per atom in our tests, it missed measured formation enthalpies by 0.06 eV per atom and volumes by 1.7% on average. Its competing phases and elements may have used any of our builds. Put on one zero, their energies agreed within 0.13 meV per atom in nine of ten, but about one magnetic run in fifty ended in another state."}}, "run_times": {"relaxation_and_ground_state": ["The learned potential PET-MAD, first guess at the structure, which DFT may not use (6 atoms): 20 s on 4 vCPUs (AMD EPYC).", "r²SCAN+rVV10 single point, 4 runs (6 atoms): from 7 s (64 k-points, spin-polarised) to 10 s (256 k-points, spin-polarised, light settings) on 4 vCPUs (Intel Xeon), summing to 34 s.", "r²SCAN+rVV10 relaxation, 2 runs (6 atoms): 12 s (128 k-points, 7 steps) and 16 s (294 k-points, 6 steps) on 4 vCPUs (Intel Xeon).", "r²SCAN+rVV10 relaxation (6 atoms, 648 k-points, 5 steps): 11 s on 16 vCPUs (AMD EPYC).", "r²SCAN+rVV10 single point with band energies, 2 runs (6 atoms, 294 k-points): 9 s (bands at 6 k-points) and 14 s (bands at 160 k-points) on 4 vCPUs (Intel Xeon).", "r²SCAN+rVV10 single point with band energies (6 atoms, 294 k-points, bands at 486 k-points): 7 s on 16 vCPUs (AMD EPYC).", "r²SCAN+rVV10 single point with density of states (6 atoms, 128 k-points, 1,024-point k-mesh for the density of states): 16 s on 4 vCPUs (Intel Xeon).", "r²SCAN+rVV10+SOC single point with density of states (6 atoms, 128 k-points, 1,024-point k-mesh for the density of states): 12 s on 16 vCPUs (AMD EPYC).", "r²SCAN+rVV10+SOC single point with band energies (6 atoms, 128 k-points, bands at 11 k-points): 18 s on 4 vCPUs (Intel Xeon).", "Together these used 17 vCPU-minutes."]}}